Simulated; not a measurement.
{"formula": "CsNaHgSe", "space_group": "P4/nmm", "property": "Bader charges", "method": {"name": "r²SCAN+rVV10, with Bader's analysis of the density", "program": "our DFT code", "known_error": "In our tests on over 100 crystals, our DFT code's and VASP's mean charges of an element differed by 0.01 e in the median, and by about 0.3 e at most, in perchlorates, where our DFT code's match a calculation with all the electrons."}, "notes": ["A Bader charge is not an oxidation state: in a salt it's usually smaller, and in an alloy it also counts how the atoms share the space.", "Our own script averages the atoms' charges, and gives any maximum of the density on a bond between two like atoms of a non-metal or metalloid to those atoms.", "The values leave out spin–orbit coupling.", "The remaining notes are on the crystal's structure and ground state.", "With spin–orbit coupling a gap in r²SCAN+rVV10 is usually too narrow, so it needn't be nearer the real one than the gap without."], "caution": "The crystal's structure or ground state is in some doubt; see the notes after the results.", "values": {"mean_charges_e": {"Cs": 0.73, "Na": 0.81, "Hg": -0.04, "Se": -1.5}, "mean_basin_volumes_Å3": {"Cs": 37.3, "Na": 9.9, "Hg": 39.0, "Se": 48.3}}, "structure": {"origin_choice": 2, "cell": {"a": 4.812, "c": 11.62}, "sites": [["Cs", "2c", 0.25, 0.25, 0.2475], ["Na", "2a", 0.75, 0.25, 0], ["Hg", "2b", 0.75, 0.25, 0.5], ["Se", "2c", 0.25, 0.25, 0.8586]], "relaxed_in": "r²SCAN+rVV10", "starting_structure": "a calculated one from the Alexandria database"}, "ground_state": {"method": "r²SCAN+rVV10", "program": "our DFT code", "energy_above_hull_meV_per_atom": 99, "magnetic_order": "none"}, "notes_on_the_results": {"notes": ["The remaining notes are on the crystal's structure and ground state.", "In r²SCAN+rVV10, a gap as narrow as this crystal's is often half the real one, or less.", "Spin–orbit coupling takes the ground state's density of states at the Fermi level from 0.00 to 0.08 per eV per atom."]}, "run_times": {"this_property": ["Our DFT code, r²SCAN+rVV10 single point with Bader charges (8 atoms, 144 k-points): 28 s on 4 vCPUs (Intel Xeon)."]}}